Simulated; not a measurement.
{"formula": "Cs2LiAuCl6", "space_group": "I4/mmm", "property": "effective masses", "method": {"name": "r²SCAN+rVV10 without spin–orbit coupling or phonons, as the bare bands' conductivity masses, averaged over each edge's carriers at 300 K", "program": "The DFT code and BoltzTraP2 26.3.1"}, "notes": ["A carrier's mass is the harmonic mean over directions.", "The distance to the next band is the least at one k-point, among the states within 0.1 eV of the edge.", "Coordinates of k are in the reciprocal axes of the conventional cell.", "The remaining notes are on the crystal's structure and ground state.", "In our tests on compounds of Rh, Ir, Pd, Pt or Au with oxygen or a halogen, the gap in r²SCAN+rVV10 was typically 30 to 50% narrower than HSE06's, which may itself be too wide."], "caution": "Some of these results are doubtful; see the notes after them.", "structure": {"cell": {"a": 7.166, "c": 10.841}, "sites": [["Cs", "4d", 0, 0.5, 0.25], ["Li", "2a", 0, 0, 0], ["Au", "2b", 0, 0, 0.5], ["Cl", "4e", 0, 0, 0.2078], ["Cl", "8h", 0.2723, 0.2723, 0]], "relaxed_in": "r²SCAN+rVV10", "starting_structure": "a calculated one from the Open Quantum Materials Database"}, "values": {"electron_mass_mₑ": 3.9, "electron_masses_by_direction_mₑ": {"in the ab plane": 3.2, "along c": 7.9}, "electron_density_of_states_mass_mₑ": 5.1, "effective_density_of_conduction_states_at_300_K_per_cm3": 2.9e+20, "conduction_bottom_at": "zone-boundary point k = (0.5, 0.5, 0.5)", "distance_to_the_next_conduction_band_eV": 4.3, "hole_mass_mₑ": 2.9, "hole_masses_by_direction_mₑ": {"in the ab plane": 4.4, "along c": 1.7}, "hole_density_of_states_mass_mₑ": 4.7, "effective_density_of_valence_states_at_300_K_per_cm3": 2.5e+20, "valence_top_at": "Γ", "distance_to_the_next_valence_band_eV": 0.0}, "ground_state": {"method": "r²SCAN+rVV10", "program": "dft", "energy_above_hull_meV_per_atom": 14, "magnetic_order": "none"}, "notes_on_the_results": {"on_the_method": {"known_error": "We have no test on bands as narrow as its electrons', whose masses depend strongly on the functional, and whose real carriers often hop as small polarons."}}, "run_times": {"this_property": ["r²SCAN+rVV10 single point with band energies (10 atoms, 75 k-points, bands at 27 k-points): 12 s on 4 vCPUs (AMD EPYC).", "r²SCAN+rVV10 single point with band energies, 4 runs (10 atoms, 75 k-points): from 6 s (bands at 162 k-points) to 24 s (bands at 320 k-points) on 16 vCPUs, summing to 53 s.", "BoltzTraP2, band interpolation and Boltzmann transport (10 atoms, 6 bands, 222 irreducible k-points): 5 s on 4 vCPUs (AMD EPYC).", "Together these used 15 vCPU-minutes."]}}